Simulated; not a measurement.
{"formula": "VPS4", "space_group": "P-1", "property": "orbital make-up of the electronic states", "method": {"name": "r²SCAN+rVV10, with Löwdin's projections of the states", "program": "our DFT code", "known_error": "In our tests on 61 crystals, our DFT code and VASP agreed within 0.05 eV on a centre and 1 point on a share nine times in ten, but another choice of orbitals often changes a share by 10 to 60% of itself, and typically moves a centre by 0.1 eV, or by 0.3 for an early metal's d and 0.7 for a metal's p."}, "notes": ["Our DFT code projects the states on free atoms' orbitals, made orthogonal by Löwdin's method, and our own script averages over energy, so counts and shares are approximate.", "A shell's centre is the mean energy of the middle 80% of its filled states, over all its element's atoms, and its marks are the means around their 10% and 90% points. Its count includes its share of the bonds, so a formally empty shell has one too.", "Energies are from the valence-band top, and states are counted down to −17 eV. A shell may have gaps between its marks, so its centre is a mean and needn't be a level. Weight in a distant band can pull a mark far out, and the centre too.", "The shares of the highest filled and the lowest empty state are means over any states that are degenerate with them. Those within 0.3 eV can differ, since a flatter band nearby can outweigh that state.", "The rest of the states lies in shells that aren't named, such as most elements' outer s, or in no orbital, as between the atoms. Most metals' empty p shells aren't projected on, so their neighbours' counts and shares take in part of that weight.", "The remaining notes are on the crystal's structure and ground state.", "Without a U, the gap in r²SCAN+rVV10 of a compound with moments on an open d shell can be several times too narrow.", "r²SCAN+rVV10 can choose the wrong magnetic order, or give one to a crystal that really has none."], "structure": {"cell": {"a": 6.054, "b": 6.278, "c": 6.536, "alpha": 84.45, "beta": 88.09, "gamma": 79.04}, "sites": [["V", "2i", 0.2018, 0.1914, 0.0539], ["P", "2i", 0.3183, 0.7639, 0.8139], ["S", "2i", 0.0654, 0.033, 0.7535], ["S", "2i", 0.1135, 0.5375, 0.8003], ["S", "2i", 0.4016, 0.2668, 0.3576], ["S", "2i", 0.4175, 0.7923, 0.1079]], "relaxed_in": "r²SCAN+rVV10", "starting_structure": "a calculated one from the Alexandria database"}, "values": {"filled_shells": {"V 3d": {"electrons_per_atom": 3.6, "centre_eV": -1.57, "lower_mark_eV": -5.1, "upper_mark_eV": -0.2}, "P 3p": {"electrons_per_atom": 2.8, "centre_eV": null, "lower_mark_eV": null, "upper_mark_eV": -4.1}, "S 3p": {"electrons_per_atom": 4.5, "centre_eV": -3.27, "lower_mark_eV": -6.7, "upper_mark_eV": -1.2}}, "shares_within_0.3_eV_of_the_valence_band_top_percent": {"V 3d": 62, "S 3p": 34, "P 3p": 1, "the rest": 3}, "shares_within_0.3_eV_of_the_conduction_band_bottom_percent": {"V 3d": 65, "S 3p": 23, "P 3p": 2, "the rest": 10}, "shares_of_the_highest_filled_state_percent": {"S 3p": 49, "V 3d": 47, "P 3p": 1, "the rest": 3}, "shares_of_the_lowest_empty_state_percent": {"V 3d": 63, "S 3p": 22, "P 3p": 3, "the rest": 13}}, "ground_state": {"method": "r²SCAN+rVV10", "program": "our DFT code", "energy_above_hull_meV_per_atom": 19, "magnetic_order": "antiferromagnetic"}, "notes_on_the_results": {"notes": ["Part of P 3p lies far down, among the s bands, which pull its lower mark down to −13.9 eV, and can pull its centre too, which comes out at −8.37 eV, so neither is given as a value.", "The remaining notes are on the crystal's structure and ground state.", "The crystal lies 19 meV per atom above another structure of this formula, one built by analogy in space group C2/m."]}, "run_times": {"this_property": ["Our DFT code, r²SCAN+rVV10 single point with density of states (24 atoms, 36 k-points, 441-point k-mesh for the density of states, spin-polarised): 2.2 min on 16 vCPUs (AMD EPYC)."]}}